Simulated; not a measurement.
{"formula": "SrZr4(PO4)6", "space_group": "R-3", "property": "point defect", "of": {"defect": "Zr on Sr's site"}, "method": {"name": "HSE06 supercell at one k-point, with the atoms held where r²SCAN left them after a search in PBEsol, and corrected for its size", "program": "VASP 6.6.1, with our DFT code for the band gap and the permittivities, and pydefect 0.10.1 for the correction"}, "notes": ["Charges from +2 to −2 were calculated, in a supercell of 105 atoms whose images lie 9.3 Å apart. There, at one mean-value k-point, away from Γ, VASP relaxed 19 defect structures with PBEsol, and then, with r²SCAN, the best at each charge that the defect held. A relaxation stops, often at its first step in the second functional, once it is predicted to gain under 4 meV more in the first or 8 meV in the second, and that gain is counted. One that runs out of steps may have up to 50 meV left. The size correction (after Kumagai and Oba) uses a static permittivity of 8.9 to 11.9 by axis.", "VASP then ran HSE06 on four of the defect's structures and on the perfect cell, with the atoms held. Those are the states that were stable in r²SCAN or might become so, with any other spin that lay lowest in PBEsol but that neither of the two could hold, and the hybrid hasn't tested any other charge. The valence-band top is the perfect cell's highest level, moved by r²SCAN's step from its k-point to the true top, and the gap of 6.4 eV is HSE06's by our DFT code.", "Where Zr has a partly filled d or f shell, its levels are less sure, since its structures and spins come from semilocal functionals, and a hybrid too can misplace such a shell.", "Each charge's spin was chosen at a k-point that splits degenerate levels, and in PBEsol unless another came close there, so a higher one may be the true one. Only the nearest neighbours are listed, so longer bonds may be left out.", "The remaining notes are on the crystal's structure and ground state.", "The gap in r²SCAN is typically 20 to 30% too narrow, by our tests."], "caution": "Some of these results are doubtful; see the notes after them.", "values": {"host_band_gap_eV": 6.41, "stable_charges": [2, 1, 0, -1], "transition_levels": [{"charges": "+2/+1", "above_valence_band_eV": 3.34, "below_conduction_band_eV": 3.07}, {"charges": "+1/0", "above_valence_band_eV": 4.35, "below_conduction_band_eV": 2.06}, {"charges": "0/-1", "above_valence_band_eV": 6.03, "below_conduction_band_eV": 0.38}]}, "structure": {"cell": {"a": 8.738, "c": 23.458}, "sites": [["Sr", "3a", 0, 0, 0], ["Zr", "6c", 0, 0, 0.1496], ["Zr", "6c", 0, 0, 0.3559], ["P", "18f", 0.0083, 0.2907, 0.7476], ["O", "18f", 0.0025, 0.1822, 0.0881], ["O", "18f", 0.0035, 0.8086, 0.1972], ["O", "18f", 0.0568, 0.2201, 0.4029], ["O", "18f", 0.0652, 0.2187, 0.6975]], "relaxed_in": "r²SCAN", "starting_structure": "a calculated one from the Materials Project"}, "ground_state": {"method": "r²SCAN", "program": "our DFT code", "energy_above_hull_meV_per_atom": 0, "magnetic_order": "none"}, "notes_on_the_results": {"notes": ["As the Fermi level rises through the gap, the defect's charge goes from +2 to +1, then 0, then −1. (+2/+1) lies 3.34 eV above the valence-band top and 3.07 eV below the conduction-band bottom. (+1/0) lies 4.35 eV above the valence-band top and 2.06 eV below the conduction-band bottom. (0/−1) lies 6.03 eV above the valence-band top and 0.38 eV below the conduction-band bottom.", "Counting from the valence-band top, the study from r²SCAN's energies, in the same gap, has (+2/+1) at 3.47 eV; (+1/0) at 4.28 eV; (0/−1) at 5.87 eV.", "At a charge of +2, it has 6 O at 2.12 to 2.29 Å, where Sr had 6 O at 2.60 Å (of which 2 O are now 3.05 to 3.63 Å away), and lies 1.0 Å off the site, and 2 O atoms have moved 0.6 to 0.7 Å towards the defect's site. At a charge of +1, with one unpaired electron and 96% of the atoms' spin on one Zr, it has 6 O at 2.21 to 2.45 Å, where Sr had 6 O at 2.60 Å. At a charge of 0, with two unpaired electrons and 93% of the atoms' spin on one Zr, it has 6 O at 2.39 to 2.53 Å, where Sr had 6 O at 2.60 Å. At a charge of −1, with one unpaired electron and 69% of the atoms' spin on one Zr, it has 6 O at 2.40 to 2.52 Å, where Sr had 6 O at 2.60 Å.", "In the study in r²SCAN, the last electron at a charge of −1 is bound hardly more deeply, if at all, than one that traps itself in the perfect crystal, which gains 0.99 eV with its self-interaction avoided. So it may belong or pass to the host, and that charge may not be stable. HSE06 often makes so wide a gap too narrow, by a few tenths of an eV or, in the widest, by over 2 eV, so levels may lie further from one edge or both than is given, and one just inside the true gap may be missed."], "on_the_method": {"known_error": "This sort of defect wasn't checked systematically, but donors' levels deeper than 0.1 eV were 0.3 eV from measured ones on average, and anion vacancies' 0.5 eV."}}, "run_times": {"this_property": ["Our DFT code, r²SCAN single point (35 atoms, 25 k-points): 13 s on 4 vCPUs (AMD EPYC).", "Our DFT code, HSE06 single point with band energies (35 atoms, 16 k-points, bands at 1 k-point): 96 s on 16 vCPUs (AMD EPYC).", "Our DFT code, r²SCAN single point with band energies (35 atoms, 50 k-points, bands at 4 k-points): 13 s on 16 vCPUs (AMD EPYC).", "Our DFT code, r²SCAN DFPT Γ-point phonons, permittivity and Born charges with their ground state (35 atoms, 25 k-points, further k-points of its own for the field's response): 83 s on 16 vCPUs (AMD EPYC).", "pydefect, finite-size charge corrections, 19 runs: 2 to 5 s each on 4 vCPUs (AMD EPYC), summing to 62 s.", "Its runs, timed or not, include those on the perfect crystal, and the semilocal search for the defect's structures."]}}